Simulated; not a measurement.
{"material": "amorphous SiO₂/largely crystalline HfO₂ with an oxide layer of 75% Tl and 25% Lu", "family": "dipole layers between amorphous silica and largely crystalline hafnia", "design": {"dopant": "Tl", "codopant": "Lu", "share": 25}, "added_cations_1e14_per_cm2": {"Lu": 1.81, "Tl": 5.44}, "method": "Learned potentials made this structure. NEP89 quenched the two films, and PET-MAD relaxed them, and then, with every mass set to 25 u, melted the middle of the stack at 5000 K, held it at 3200 K for 4.5 ps, cooled it to 1400 K in 9 ps and then to 100 K, and relaxed it. r²SCAN at 500 eV (PAW, Γ point, dipole correction) then relaxed it for up to 12 steps, towards 0.12 eV/Å. Atoms tagged 0 stayed where the potentials put them, and those tagged 2 moved as one body. The undoped stacks' and crystalline oxides' values were calculated beforehand in the DFT code, with the same PAW files. A threshold shift is the vacuum step of a blank, which is the same stack with a layer of HfO₂, less this stack's.", "check_against_measurements": "This method missed its check: for six elements, differences between mean shifts were 0.32 V off, where 0.25 was allowed and predicting no change gives 0.44. That supports a large change's direction, and not its size. The other quantities are unchecked. No measured shift was compared for Lu. No measured shift was compared for Tl.", "limits": "There is no silicon channel, gate metal or fixed charge, and the layer was put at the interface by hand. The potentials have no explicit long-range electrostatics. PET-MAD's energies favour large dipoles more than r²SCAN's do, so it probably exaggerates differences between layers. The slab's free faces can set its gap. The melt's height is fixed by an assumed volume for each oxide, which the added thickness mostly repeats.", "note": "This is one small glass. Its step scatters from glass to glass by 0.6 to 1.2 V, depending on the layer, so only the mean of many is a prediction. A state's shares are as the DFT code divides it among the atoms, and another division would give other shares.", "zero_of_the_shifts": "The blank only adds HfO₂ to HfO₂, which should shift nothing, yet its vacuum step lies 0.26 ± 0.05 V from that of the stack with no layer, for an unknown cause. So the zero of these shifts is unsure by about that much, and those from the blank were mostly more negative than the measured ones.", "threshold_shift_of_all_cells_V": {"mean": -0.872, "standard_error": 0.071, "cells": 125, "mean_from_the_stack_with_no_layer": -0.607}, "r2SCAN": {"vacuum_step_hafnia_less_silica_eV": -0.981, "slab_gap_eV": 3.338, "highest_filled_state_shares": {"O": 0.76, "Si": 0.02, "Hf": 0.01, "Lu": 0.07, "Tl": 0.13}, "lowest_empty_state_shares": {"O": 0.32, "Si": 0.01, "Hf": 0.12, "Lu": 0.07, "Tl": 0.48}, "threshold_shift_V": -0.481, "largest_force_left_eV_per_angstrom": 0.045, "dopants": {"Lu": {"effective_coordination_number": 5.14, "oxygen_bond_angstrom": 2.193, "share_of_its_oxygens_on_Si": 0.64, "share_of_its_oxygens_on_Hf": 0.45}, "Tl": {"effective_coordination_number": 3.58, "oxygen_bond_angstrom": 2.665, "share_of_its_oxygens_on_Si": 0.41, "share_of_its_oxygens_on_Hf": 0.64}}, "Si_O_Si_bridges": 43, "oxygens_on_one_Si": 10, "O_O_bonds": 0}, "structure_from_the_learned_potentials": {"cell_angstrom": [10.5, 10.5, 29.0], "elements": "O Si O O O O O O O O O O O Si Si Si O O Si Si O O O O Si Si O Si Si O Si O Si O O O O Si O Si Si O O O Si O O O O O Si O O O O O O O Si O Si O Si O O Si Si Si Si O O O Hf O O Hf Hf O O O O O O O O O O O O Hf O O O Hf O Hf O O O O O O Hf O Hf O O Hf Hf Hf O O Hf O O O Hf Hf O O O O Hf O Hf Hf O Hf O Hf O Hf O O Hf Hf O O O Hf O O O Hf Lu Tl O O Tl Tl O Tl O O Lu Tl Tl O", "tags": "01100111000100001100110111110001100100111000001010010110000111100011001111121122222111212221111211212221112211212222112211212122112221122211121211111111111111", "positions_angstrom": [[9.02, 7.674, 6.026], [8.111, 9.994, 12.09], [4.042, 3.85, 10.626], [6.569, 7.898, 8.636], [5.704, 0.952, 7.678], [3.131, 8.402, 11.224], [7.79, 9.221, 13.471], [2.614, 1.877, 9.442], [7.184, 9.766, 6.089], [5.627, 4.313, 5.46], [6.888, 3.154, 7.345], [1.644, 3.179, 11.46], [9.786, 10.264, 5.986], [10.114, 6.482, 6.364], [3.222, 9.884, 6.307], [6.782, 3.162, 5.717], [1.562, 9.854, 9.992], [2.232, 7.178, 14.193], [4.653, 4.762, 6.726], [9.652, 3.538, 6.001], [5.602, 5.973, 10.324], [0.954, 7.068, 10.404], [3.261, 10.345, 7.859], [5.896, 2.271, 9.753], [4.756, 5.08, 11.399], [1.138, 5.951, 9.263], [4.515, 0.189, 10.836], [1.539, 8.503, 10.95], [9.175, 4.836, 8.623], [6.327, 1.685, 5.226], [5.993, 0.391, 6.154], [6.721, 10.332, 9.408], [3.936, 9.606, 11.961], [0.166, 2.249, 5.86], [3.303, 5.57, 6.302], [0.666, 8.774, 12.246], [5.41, 5.811, 7.692], [2.508, 6.942, 6.719], [5.068, 8.915, 12.798], [5.613, 5.099, 14.16], [7.607, 9.032, 9.285], [2.224, 7.022, 8.311], [3.272, 8.268, 6.226], [9.987, 6.098, 7.957], [8.67, 9.215, 6.517], [1.891, 0.118, 5.685], [8.203, 8.9, 10.807], [4.352, 3.371, 7.563], [2.9, 0.024, 12.865], [10.084, 5.055, 5.554], [0.534, 0.724, 6.389], [10.214, 4.87, 9.857], [1.067, 7.062, 6.007], [5.99, 4.006, 15.289], [5.696, 4.51, 12.617], [8.748, 9.251, 8.139], [8.274, 3.358, 5.145], [9.363, 3.619, 7.584], [5.638, 2.512, 8.151], [1.678, 4.668, 13.625], [5.966, 0.769, 10.455], [3.574, 5.882, 12.2], [2.581, 3.346, 10.137], [4.597, 10.316, 5.586], [0.81, 0.624, 8.018], [6.348, 6.304, 8.892], [1.926, 3.137, 13.08], [2.828, 5.813, 13.644], [2.168, 0.381, 8.908], [7.698, 5.417, 8.887], [9.416, 0.433, 12.286], [2.075, 4.602, 9.209], [0.151, 7.688, 18.279], [8.86, 8.785, 18.21], [7.38, 9.116, 20.301], [2.113, 0.891, 23.422], [2.163, 8.362, 15.77], [0.559, 6.146, 19.54], [3.862, 7.29, 23.854], [3.862, 10.097, 23.795], [7.361, 10.098, 23.802], [7.364, 2.04, 23.853], [3.862, 4.847, 23.8], [5.922, 1.1, 18.815], [5.673, 3.655, 18.092], [3.9, 9.037, 19.945], [9.102, 4.894, 21.846], [3.994, 5.273, 14.717], [9.111, 7.615, 22.039], [9.112, 0.893, 23.425], [5.611, 10.142, 21.841], [9.192, 6.296, 17.9], [3.83, 6.235, 19.722], [5.652, 9.974, 19.75], [0.305, 9.012, 19.978], [2.113, 6.142, 23.427], [7.33, 6.035, 19.629], [3.545, 2.34, 16.246], [9.101, 10.142, 21.84], [8.831, 1.137, 18.776], [7.36, 4.849, 23.808], [5.611, 4.893, 21.845], [5.614, 0.892, 23.426], [6.945, 0.687, 11.764], [5.522, 5.02, 19.655], [5.905, 8.685, 18.251], [3.862, 2.038, 23.852], [0.363, 3.478, 22.326], [2.188, 4.828, 19.69], [4.125, 7.664, 18.258], [2.11, 4.889, 21.844], [0.218, 8.103, 16.257], [3.864, 8.727, 22.324], [2.113, 2.363, 22.035], [5.612, 7.614, 22.041], [2.11, 10.138, 21.839], [3.544, 1.058, 14.691], [9.223, 4.984, 19.538], [0.36, 10.097, 23.792], [0.363, 7.29, 23.852], [6.285, 6.522, 14.176], [4.133, 8.217, 16.203], [0.363, 8.726, 22.322], [3.417, 2.654, 13.46], [7.362, 3.483, 22.329], [9.082, 10.01, 19.757], [7.364, 7.291, 23.855], [3.863, 3.478, 22.326], [0.442, 3.704, 20.138], [7.357, 2.504, 18.595], [0.364, 2.038, 23.851], [9.111, 6.144, 23.43], [5.615, 2.365, 22.04], [7.326, 3.551, 20.228], [7.367, 7.265, 17.798], [5.613, 6.143, 23.43], [9.112, 2.366, 22.038], [0.361, 4.848, 23.798], [0.828, 2.151, 13.711], [4.321, 4.051, 16.649], [3.85, 3.698, 20.238], [2.112, 7.612, 22.037], [7.54, 7.99, 15.997], [7.362, 8.732, 22.326], [5.88, 8.616, 14.662], [0.525, 2.911, 16.82], [8.853, 3.733, 18.036], [5.479, 6.17, 17.733], [9.272, 2.911, 11.921], [2.156, 0.672, 19.627], [5.308, 0.326, 14.895], [9.054, 9.844, 15.847], [2.159, 7.897, 17.834], [2.688, 4.622, 17.721], [0.744, 0.011, 13.332], [7.12, 1.824, 14.406], [8.846, 6.834, 13.868], [1.978, 10.277, 15.279]]}, "structure_after_r2SCAN": {"cell_angstrom": [10.5, 10.5, 29.0], "elements": "O Si O O O O O O O O O O O Si Si Si O O Si Si O O O O Si Si O Si Si O Si O Si O O O O Si O Si Si O O O Si O O O O O Si O O O O O O O Si O Si O Si O O Si Si Si Si O O O Hf O O Hf Hf O O O O O O O O O O O O Hf O O O Hf O Hf O O O O O O Hf O Hf O O Hf Hf Hf O O Hf O O O Hf Hf O O O O Hf O Hf Hf O Hf O Hf O Hf O O Hf Hf O O O Hf O O O Hf Lu Tl O O Tl Tl O Tl O O Lu Tl Tl O", "tags": "01100111000100001100110111110001100100111000001010010110000111100011001111121122222111212221111211212221112211212222112211212122112221122211121211111111111111", "positions_angstrom": [[9.02, 7.674, 6.026], [8.356, 10.078, 11.982], [4.124, 3.837, 10.574], [6.569, 7.898, 8.636], [5.704, 0.952, 7.678], [3.265, 8.438, 11.188], [8.083, 9.325, 13.376], [2.606, 1.874, 9.477], [7.184, 9.766, 6.089], [5.627, 4.313, 5.46], [6.888, 3.154, 7.345], [1.747, 3.298, 11.51], [9.786, 10.264, 5.986], [10.114, 6.482, 6.364], [3.222, 9.884, 6.307], [6.782, 3.162, 5.717], [1.603, 9.84, 10.002], [2.608, 7.242, 14.21], [4.653, 4.762, 6.726], [9.652, 3.538, 6.001], [5.63, 5.996, 10.311], [1.056, 7.061, 10.46], [3.261, 10.345, 7.859], [5.976, 2.293, 9.736], [4.854, 5.046, 11.365], [1.178, 5.953, 9.298], [4.661, 0.242, 10.882], [1.662, 8.502, 10.982], [9.175, 4.836, 8.623], [6.327, 1.685, 5.226], [5.993, 0.391, 6.154], [6.754, 10.331, 9.391], [4.111, 9.602, 11.952], [0.166, 2.249, 5.86], [3.303, 5.57, 6.302], [0.85, 8.777, 12.326], [5.41, 5.811, 7.692], [2.508, 6.942, 6.719], [5.261, 8.883, 12.742], [5.956, 5.157, 14.023], [7.622, 9.024, 9.277], [2.224, 7.022, 8.311], [3.272, 8.268, 6.226], [9.987, 6.098, 7.957], [8.67, 9.215, 6.517], [1.891, 0.118, 5.685], [8.32, 8.931, 10.754], [4.352, 3.371, 7.563], [3.104, 0.016, 12.883], [10.084, 5.055, 5.554], [0.534, 0.724, 6.389], [10.236, 4.889, 9.85], [1.067, 7.062, 6.007], [6.418, 4.088, 15.141], [5.88, 4.497, 12.514], [8.748, 9.251, 8.139], [8.274, 3.358, 5.145], [9.363, 3.619, 7.584], [5.638, 2.512, 8.151], [1.922, 4.719, 13.76], [6.099, 0.811, 10.461], [3.706, 5.854, 12.184], [2.635, 3.362, 10.146], [4.597, 10.316, 5.586], [0.81, 0.624, 8.018], [6.348, 6.304, 8.892], [2.083, 3.212, 13.122], [3.104, 5.835, 13.689], [2.168, 0.381, 8.908], [7.698, 5.417, 8.887], [9.696, 0.481, 12.105], [2.106, 4.602, 9.212], [0.714, 7.94, 18.22], [9.419, 9.077, 18.087], [7.98, 9.38, 20.187], [2.725, 1.173, 23.312], [2.653, 8.514, 15.72], [1.164, 6.397, 19.453], [4.474, 7.572, 23.743], [4.474, 10.379, 23.684], [7.973, 10.381, 23.692], [7.976, 2.322, 23.742], [4.475, 5.13, 23.689], [6.649, 1.292, 18.654], [6.261, 3.867, 17.981], [4.489, 9.311, 19.847], [9.715, 5.176, 21.736], [4.364, 5.316, 14.66], [9.723, 7.898, 21.928], [9.724, 1.176, 23.314], [6.223, 10.424, 21.73], [9.75, 6.573, 17.878], [4.393, 6.485, 19.633], [6.26, 10.226, 19.634], [0.88, 9.308, 19.874], [2.725, 6.424, 23.316], [7.899, 6.271, 19.563], [4.082, 2.408, 16.205], [9.714, 10.425, 21.73], [9.533, 1.457, 18.67], [7.972, 5.132, 23.697], [6.224, 5.176, 21.735], [6.226, 1.175, 23.315], [7.176, 0.763, 11.693], [6.091, 5.256, 19.537], [6.46, 8.928, 18.148], [4.474, 2.32, 23.742], [0.975, 3.761, 22.216], [2.773, 5.07, 19.588], [4.684, 7.901, 18.172], [2.722, 5.172, 21.733], [0.734, 8.213, 16.199], [4.476, 9.01, 22.213], [2.725, 2.645, 21.924], [6.225, 7.897, 21.93], [2.722, 10.421, 21.729], [3.891, 1.14, 14.643], [9.817, 5.234, 19.45], [0.972, 10.38, 23.681], [0.975, 7.572, 23.742], [6.654, 6.565, 13.978], [4.639, 8.327, 16.11], [0.975, 9.009, 22.212], [3.582, 2.7, 13.412], [7.975, 3.766, 22.219], [9.665, 10.308, 19.634], [7.976, 7.574, 23.744], [4.475, 3.761, 22.216], [1.031, 3.951, 20.029], [7.992, 2.782, 18.463], [0.976, 2.321, 23.741], [9.723, 6.426, 23.319], [6.227, 2.648, 21.93], [7.963, 3.783, 20.111], [7.912, 7.487, 17.746], [6.226, 6.425, 23.32], [9.725, 2.649, 21.928], [0.973, 5.13, 23.687], [0.972, 2.228, 13.728], [4.833, 4.127, 16.572], [4.46, 3.954, 20.129], [2.724, 7.895, 21.926], [8.0, 8.066, 15.882], [7.974, 9.014, 22.216], [6.28, 8.65, 14.535], [1.017, 2.92, 16.918], [9.447, 4.028, 17.897], [6.061, 6.409, 17.693], [9.452, 2.983, 11.862], [2.752, 0.765, 19.454], [5.649, 0.379, 14.715], [9.511, 9.851, 15.734], [2.71, 8.205, 17.788], [3.271, 4.824, 17.632], [0.964, 0.096, 13.324], [7.49, 1.832, 14.396], [9.284, 6.937, 13.609], [2.369, 10.437, 15.316]]}, "run_times": ["melt and quench of 2 cells with the learned potential PET-MAD, 64 runs (158 atoms): 1,978 to 5,809 s each on 4 vCPUs (AMD EPYC, Intel Xeon).", "r²SCAN relaxation, 126 runs (158 atoms): 113 to 1,008 s each on 16 vCPUs (AMD EPYC, Intel Xeon).", "HSE06 single point, 3 runs (158 atoms): 393 to 486 s each on 16 vCPUs (AMD EPYC)."]}